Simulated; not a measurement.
{"formula": "Hf4GaC2P", "space_group": "P-6m2", "property": "electric field gradients and quadrupole couplings", "method": {"name": "r²SCAN", "program": "dft", "known_error": "In our tests on 74 crystals, 83 quadrupole couplings of various elements lay typically 10% from the measured ones, and within 25% four times in five, though small ones can be far off."}, "notes": ["The gradients are for atoms at rest. Vzz is the tensor's principal value of largest size. A coupling is the size of eQVzz/h, for the isotope's tabulated quadrupole moment Q (Stone, IAEA, INDC(NDS)-0833, 2021). A site's number counts its element's sites in the structure's order.", "Spin–orbit coupling is left out, which can move the gradients at and beside Hf. In our tests it moved some heavy elements' by next to nothing, and Bi's in Bi₂Se₃ by over half."], "caution": "Some of these results are doubtful; see the notes after them.", "values": {"sites": {"Hf1": {"Vzz_1e21_V_per_m2": -4.35, "asymmetry": 0.0, "isotope": "177Hf", "quadrupole_coupling_size_MHz": 355, "highest_NQR_line_MHz": 76.0}, "Hf2": {"Vzz_1e21_V_per_m2": 4.68, "asymmetry": 0.0, "isotope": "177Hf", "quadrupole_coupling_size_MHz": 382, "highest_NQR_line_MHz": 81.8}, "Ga": {"Vzz_1e21_V_per_m2": -16.5, "asymmetry": 0.0, "Vzz_axis": "along c", "isotope": "69Ga", "quadrupole_coupling_size_MHz": 68.3, "highest_NQR_line_MHz": 34.1}, "C": {"Vzz_1e21_V_per_m2": 0.23, "asymmetry": 0.0}, "P": {"Vzz_1e21_V_per_m2": 0.0}}}, "structure": {"cell": {"a": 3.356, "c": 12.87}, "sites": [["Hf", "2g", 0, 0, 0.3631], ["Hf", "2h", "1/3", "2/3", 0.1685], ["Ga", "1a", 0, 0, 0], ["C", "2i", "2/3", "1/3", 0.2638], ["P", "1d", "1/3", "2/3", 0.5]], "relaxed_in": "r²SCAN", "starting_structure": "a calculated one from the Open Quantum Materials Database"}, "ground_state": {"method": "r²SCAN", "program": "dft", "energy_above_hull_meV_per_atom": 48, "magnetic_order": "none"}, "notes_on_the_results": {"notes": ["By Löwdin's projections, Ga's p orbital along the axis of Vzz holds 1.07 electrons, and the two across it 0.64 each on average. These counts move charge from anions to cations, so they compare only between sites with like neighbours, and to about 0.03 electron. In our tests such counts followed large changes of a gradient, but not always those of about 10%.", "At P, Vzz is under 0.005 in size, and is counted as zero.", "At Hf1, Hf2 and C, a coarser mesh of k-points may change the gradient by up to a quarter, or by 0.04 × 10²¹ V/m² where it is small."]}, "run_times": {"this_property": ["r²SCAN single point with electric field gradients (8 atoms, 4,032 k-points): 26 s on 16 vCPUs (AMD EPYC).", "r²SCAN single point with electric field gradients (8 atoms, 1,805 k-points): 39 s on 4 vCPUs (AMD EPYC).", "r²SCAN single point (8 atoms, 900 k-points): 37 s on 4 vCPUs (AMD EPYC).", "Together these used 12 vCPU-minutes."]}}